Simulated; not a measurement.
{"formula": "Hf3AsN", "space_group": "Cmcm", "property": "optical response and colour of a metal", "method": {"name": "r²SCAN", "program": "dft", "known_error": "In our tests on 21 metals, its reflectance near 633 nm missed the measured one by 4 percentage points in the median, but by 19 to 28 in copper, TiN and AuAl₂, and in an earlier test by 38 in VN."}, "notes": ["The spectrum is that of independent particles, without local fields or spin–orbit coupling. The free electrons' damping isn't calculated, but taken as 0.1 eV. The transitions between bands are smeared by 0.1 eV, and their lifetimes, which would smooth peaks and dips, are left out.", "A reflectance is a flat surface's at normal incidence, and the colour is that of its mirror reflection in daylight. They and ε are means over polarisations. The film is free-standing and has that mean ε, and the sunlight is AM1.5G. The sphere is far smaller than the wavelength, and a value for a range is a mean over photon energy.", "The lowest plasmon is taken as the first energy at which ε₁ rises through zero with an ε₂ under 2, or under 5 if that zero is sharp. The strongest peak of energy loss can lie far higher. Over 8 eV ε₁ often grazes zero, so the plasmon can be many eV wide, and another zero could have counted. Its energy hasn't been tested against measurement."], "structure": {"cell": {"a": 3.42, "b": 11.116, "c": 8.412}, "sites": [["Hf", "4c", 0, 0.0572, 0.25], ["Hf", "8f", 0, 0.3669, 0.0557], ["As", "4c", 0, 0.7431, 0.25], ["N", "4a", 0, 0, 0]], "relaxed_in": "r²SCAN", "starting_structure": "a calculated one from the Alexandria database"}, "values": {"unscreened_plasma_energy_of_free_electrons_eV": 3.22, "least_unscreened_plasma_energy_over_polarisations_eV": 2.38, "polarisation_of_plasmon_and_onset": "along c", "lowest_plasmon_eV": 20.55, "interband_onset_eV": null, "reflectance_percent": {"450 nm": 48, "550 nm": 52, "633 nm": 55, "650 nm": 56}, "permittivity_at_633_nm": {"ε1": -0.97, "ε2": 20}, "interband_ε2": {"0.5 eV": 42, "0.75 eV": 40, "1 eV": 37, "1.25 eV": 31, "1.5 eV": 28, "2 eV": 19, "3 eV": 12, "5 eV": 9.1}, "plasmonic_quality_−ε1/ε2_at_633_nm": 0.05, "colour_CIELAB": {"L*": 77, "a*": 0, "b*": 4, "C*": 4}, "sunlight_absorbed_by_an_opaque_piece_percent": 44, "daylight_through_a_10_nm_film_percent": 25, "width_of_hyperbolic_range_eV": 0.0, "absorption_of_a_small_sphere_in_water_um2_per_um3": {"400 to 700 nm": 16, "700 to 1350 nm": 4.6}, "mean_interband_ε2_from_800_to_2500_nm": 35}, "ground_state": {"method": "r²SCAN", "program": "dft", "energy_above_hull_meV_per_atom": 0, "magnetic_order": "none"}, "notes_on_the_results": {"notes": ["The free electrons' plasma energy is 3.22 eV (3.5 along a, 2.4 along b and 3.7 along c). The plasmon is given for light polarised along c, where the crystal conducts best. That polarisation's ε₁ first rises through zero at 0.80 eV, but with an ε₂ of 36 that is too damped to count as a plasmon. The lowest zero that is sharp, or has little loss, is the plasmon at 20.55 eV.", "For light polarised along c, the ε₂ of the transitions between bands is already over 1 at 0.3 eV, the lowest energy that is looked at, so no onset is given. A clear window, in which it stays under 1 just above the plasmon, is looked for only where the plasmon lies under 5 eV.", "At 633 nm, by axis, ε is 2.7 + 20i along a, −3.0 + 17i along b and −2.5 + 22i along c. Depending on the polarisation, it reflects 52% along a, 55% along b and 58% along c, a contrast of 6 points.", "The absorption of a small sphere of it in water has no strong, clear peak between 0.5 and 5 eV, but rises to 40 μm² per μm³ by 5 eV. The sphere's plasmon needs ε₁ near −3.5 and a small ε₂.", "From 1.14 eV to 3.04 eV, ε₁ is negative for one polarisation and positive for another, and that is the widest of several such stretches. But to count as hyperbolic it has to be larger in size than ε₂ in both, and no such range is 0.05 eV wide. Within that stretch it comes nearest at 1.84 eV, where ε is 3.8 + 21i along a, −5.2 + 20i along b and −2.9 + 25i along c."]}, "run_times": {"this_property": ["r²SCAN single point with independent-particle optics (10 atoms, 432 k-points, 79 empty bands, k·p interpolation between the k-points): 70 min on 4 vCPUs (AMD EPYC)."]}}